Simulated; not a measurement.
{"formula": "Hg2Tl6SeS2", "space_group": "C2/m", "property": "orbital make-up of the electronic states", "method": {"name": "r²SCAN+rVV10, with Löwdin's projections of the states", "program": "our DFT code", "known_error": "In our tests on 61 crystals, our DFT code and VASP agreed within 0.05 eV on a centre and 1 point on a share nine times in ten, but another choice of orbitals often changes a share by 10 to 60% of itself, and typically moves a centre by 0.1 eV, or by 0.3 for an early metal's d and 0.7 for a metal's p."}, "notes": ["Our DFT code projects the states on free atoms' orbitals, made orthogonal by Löwdin's method, and our own script averages over energy, so counts and shares are approximate.", "A shell's centre is the mean energy of the middle 80% of its filled states, over all its element's atoms, and its marks are the means around their 10% and 90% points. Its count includes its share of the bonds, so a formally empty shell has one too.", "Energies are from the valence-band top, and states are counted down to −17 eV. A shell may have gaps between its marks, so its centre is a mean and needn't be a level. Weight in a distant band can pull a mark far out, and the centre too.", "The shares of the highest filled and the lowest empty state are means over any states that are degenerate with them. Those within 0.3 eV can differ, since a flatter band nearby can outweigh that state.", "The rest of the states lies in shells that aren't named, such as most elements' outer s, or in no orbital, as between the atoms. Most metals' empty p shells aren't projected on, so their neighbours' counts and shares take in part of that weight.", "These states are calculated without spin–orbit coupling, which would split Hg 5d, Se 4p and Tl 6p, and could mix or swap the make-up of the band edges.", "The remaining notes are on the crystal's structure and ground state.", "With spin–orbit coupling a gap in r²SCAN+rVV10 is usually too narrow, so it needn't be nearer the real one than the gap without."], "caution": "The crystal's structure or ground state is in some doubt; see the notes after the results.", "structure": {"cell": {"a": 7.422, "b": 12.981, "c": 7.456, "beta": 109.53}, "sites": [["Hg", "4g", 0, 0.1548, 0], ["Tl", "4i", 0.292, 0, 0.2827], ["Tl", "8j", 0.2611, 0.1638, 0.7348], ["Se", "2c", 0, 0, 0.5], ["S", "4h", 0, 0.3155, 0.5]], "relaxed_in": "r²SCAN+rVV10", "starting_structure": "a calculated one from the Alexandria database"}, "values": {"filled_shells": {"Hg 5d": {"electrons_per_atom": 9.9, "centre_eV": -7.12, "lower_mark_eV": -7.5, "upper_mark_eV": -6.8}, "Tl 6s": {"electrons_per_atom": 1.8, "centre_eV": -5.22, "lower_mark_eV": -7.4, "upper_mark_eV": -1.3}, "Tl 6p": {"electrons_per_atom": 1.2, "centre_eV": null, "lower_mark_eV": null, "upper_mark_eV": -1.2}, "Se 4p": {"electrons_per_atom": 4.5, "centre_eV": -2.43, "lower_mark_eV": -5.9, "upper_mark_eV": -0.9}, "S 3p": {"electrons_per_atom": 4.6, "centre_eV": -2.63, "lower_mark_eV": -6.1, "upper_mark_eV": -1.0}}, "shares_within_0.3_eV_of_the_valence_band_top_percent": {"S 3p": 35, "Tl 6s": 23, "Tl 6p": 18, "Se 4p": 13, "the rest": 11}, "shares_within_0.3_eV_of_the_conduction_band_bottom_percent": {"Tl 6p": 75, "Tl 6s": 6, "S 3p": 2, "Se 4p": 1, "the rest": 16}, "shares_of_the_highest_filled_state_percent": {"S 3p": 38, "Tl 6s": 22, "Tl 6p": 17, "Se 4p": 13, "the rest": 10}, "shares_of_the_lowest_empty_state_percent": {"Tl 6p": 78, "Tl 6s": 4, "the rest": 18}}, "ground_state": {"method": "r²SCAN+rVV10", "program": "our DFT code", "energy_above_hull_meV_per_atom": 59, "magnetic_order": "none"}, "notes_on_the_results": {"notes": ["Part of Tl 6p lies far down, among the s bands, which pull its lower mark down to −11.4 eV, and can pull its centre too, which comes out at −3.89 eV, so neither is given as a value.", "The remaining notes are on the crystal's structure and ground state.", "In r²SCAN+rVV10, a gap as narrow as this crystal's is often half the real one, or less."]}, "run_times": {"this_property": ["Our DFT code, r²SCAN+rVV10 single point with density of states (11 atoms, 100 k-points, 648-point k-mesh for the density of states): 22 s on 16 vCPUs (AMD EPYC)."]}}